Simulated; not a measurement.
{"material": "amorphous Hf₅₄Bi₂₈Si₁₈ oxide", "nominal_atomic_percent": {"Bi": 9.79, "Hf": 18.88, "O": 65.03, "Si": 6.29}, "how_its_cells_were_made": "The learned potential PET-MAD-S 1.6 cooled 6 melts of about 101 atoms (starting temperature 4400 to 4500 K) at 97 to 99 K/ps, with its pressure corrected to DFT's, to 45% of their starting temperature, and then to 300 K in a few ps. VASP, in r²SCAN+rVV10 without spin, then relaxed each glass's atoms and volume at 0 K. Springs kept the hot anions from pairing. So fast a quench leaves more disorder than a real glass has, and the composition may really crystallise or unmix.", "cell": "Number 3 of 6. One cell's values scatter about the glass's.", "atoms_in_the_cell": {"Bi": 10, "Hf": 19, "O": 67, "Si": 7}, "structure": {"method": "A learned potential's quench, last relaxed in r²SCAN+rVV10 by our DFT code.", "cubic_cell_side_angstrom": 11.019, "positions_angstrom": {"Bi": [[11.01, 6.55, 7.7], [5.43, 1.01, 5.84], [10.5, 3.76, 9.45], [5.46, 9.44, 9.58], [3.28, 8.64, 5.97], [10.17, 7.76, 4.48], [4.13, 6.14, 8.45], [2.34, 2.9, 7.69], [8.92, 9.43, 8.53], [7.4, 4.16, 6.46]], "Hf": [[9.81, 5.86, 0.97], [8.24, 2.94, 3.59], [1.77, 9.57, 8.63], [10.37, 0.36, 2.69], [5.69, 9.31, 3.37], [4.81, 3.73, 3.19], [2.41, 5.65, 4.79], [0.37, 8.87, 0.32], [0.95, 3.02, 2.02], [5.8, 0.87, 1.19], [6.99, 8.06, 6.34], [6.9, 4.08, 0.55], [3.23, 0.91, 3.27], [8.2, 9.28, 1.27], [7.55, 6.1, 3.17], [7.42, 6.53, 9.65], [0.08, 3.83, 5.24], [8.72, 10.73, 5.19], [5.08, 2.21, 9.22]], "O": [[0.7, 6.76, 0.64], [1.63, 2.2, 0.25], [10.14, 1.74, 1.14], [0.0, 4.37, 7.42], [8.32, 2.91, 10.83], [7.6, 8.72, 10.29], [4.04, 5.34, 3.86], [9.56, 6.41, 2.94], [6.93, 9.92, 4.88], [4.18, 1.86, 7.28], [1.56, 9.03, 1.92], [6.08, 6.75, 7.79], [1.65, 10.58, 10.52], [6.51, 2.63, 2.28], [2.17, 7.54, 3.95], [0.56, 2.04, 6.03], [7.73, 6.08, 0.65], [9.06, 4.07, 5.18], [5.78, 0.44, 10.15], [4.03, 7.63, 1.93], [5.31, 0.36, 3.2], [1.2, 4.45, 3.59], [7.14, 2.29, 5.42], [9.08, 0.97, 9.53], [4.1, 4.02, 8.51], [3.61, 9.63, 3.39], [6.63, 4.7, 9.64], [7.09, 7.97, 2.61], [5.43, 5.28, 1.66], [3.71, 9.41, 8.03], [6.72, 1.77, 8.1], [8.47, 7.33, 8.05], [9.23, 9.6, 3.23], [0.02, 4.3, 0.81], [10.4, 2.68, 3.5], [5.4, 7.0, 10.65], [10.11, 10.29, 0.95], [3.33, 1.27, 9.58], [8.08, 6.83, 5.02], [2.25, 7.97, 10.12], [0.29, 6.02, 5.49], [9.01, 8.98, 6.18], [1.39, 5.54, 9.34], [3.37, 6.52, 6.43], [8.84, 3.13, 7.94], [1.26, 0.96, 2.68], [5.36, 2.75, 0.12], [9.6, 7.91, 0.72], [6.14, 9.84, 1.39], [3.18, 5.76, 0.31], [1.09, 10.91, 7.31], [10.83, 10.85, 4.84], [3.64, 0.54, 1.12], [6.65, 4.51, 4.15], [8.57, 0.96, 3.57], [10.94, 8.85, 9.34], [2.22, 4.04, 5.95], [4.37, 2.29, 4.53], [9.46, 5.57, 9.85], [2.43, 0.36, 5.09], [5.37, 8.02, 5.07], [3.11, 2.85, 2.47], [6.63, 9.54, 7.74], [7.88, 0.45, 0.85], [1.42, 8.19, 7.17], [8.39, 4.38, 2.15], [8.79, 0.6, 6.99]], "Si": [[1.88, 6.45, 10.6], [2.78, 8.4, 2.72], [8.93, 1.44, 0.11], [0.98, 0.5, 5.81], [2.52, 0.91, 10.94], [8.34, 1.61, 8.16], [4.55, 6.45, 0.89]]}}, "density": {"method": "The volume that VASP's r²SCAN+rVV10 gave after the learned potential's quench.", "known_error": "It was 4% from the measured density (root mean square) in 45 oxide glasses and dense films.", "g_per_cm3": 8.38}, "thermal_conductivity": {"method": "Calculated by the harmonic theory of Allen and Feldman, in r²SCAN+rVV10 without spin, by our plane-wave PAW DFT code. That relaxed the cell's atoms again at its volume, to 0.003 eV/Å, and found its force constants by perturbation theory, at 500 eV and Γ. They were interpolated to 4×4×4 wavevectors, with the long-ranged forces of the Born charges. A mode's diffusivity sums its couplings to the others by the heat flux, and we gave that sum's delta function a Gaussian's standard deviation of 1.1 meV, which is four spacings of the lower half of the modes. The modes have Bose–Einstein statistics, and the structure is frozen at every temperature. Anharmonicity, the long free paths of sound waves, any electrons' heat and a film's interfaces are left out.", "known_error": "It usually reads low, and it failed its check on films. For about 55 bulk oxide glasses at room temperature, it gave a median 0.8 of the measured value, and 0.65 to 1.1 for eight in ten. About a quarter of those were measured as diffusivities, which we multiplied by our own heat capacities. For 19 oxide and nitride films the median was 0.8 too, but that range was 0.5 to 1.6, and it predicted the changes between one laboratory's films no better than assuming none. In–Zn and In–Ga–Zn oxides read 0.45 to 0.75, and no oxide of Hf or Zr could be checked. Other temperatures are nearly unchecked, and the cold values can be much lower still, as Si₃N₄'s was at 100 K.", "at_300_k_w_per_m_k": 0.722, "along_x_y_and_z_at_300_k_w_per_m_k": [0.71, 0.716, 0.74], "by_temperature_w_per_m_k": {"100 K": 0.35, "150 K": 0.489, "200 K": 0.594, "250 K": 0.669, "300 K": 0.722, "400 K": 0.789, "500 K": 0.826, "600 K": 0.848}}, "dielectric_response": {"method": "Perturbation theory in r²SCAN+rVV10 by our DFT code, on a shifted 2×2×2 mesh, with the ions' part from the harmonic modes at Γ. One soft mode can dominate that part in a cell.", "known_error": "These weren't themselves checked against measurements. In 356 oxide cells both constants were a median 2% above those of a method in VASP, whose static constant erred by about 25% against measured oxides. That one was 1.6 to 1.8 times too high for five of nine films with much La or Zr, and only 0.4 to 0.6 of the four highest measured constants, those of Nb₂O₅, SrTa₂O₆, LaLuO₃ and a bismuth borate.", "electronic_dielectric_constant": 4.45, "static_dielectric_constant": 21.7, "mean_born_charges_e": {"Bi": 4.15, "Hf": 5.05, "O": -2.44, "Si": 3.73}}, "run_times": ["r²SCAN+rVV10 relaxation, perturbation theory with a field and Allen–Feldman sums in our DFT code (103 atoms): 885 s on 16 vCPUs (AMD EPYC)."]}